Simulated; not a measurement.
{"formula": "ZnP2", "space_group": "P4_32_12", "property": "point defect", "of": {"defect": "P vacancy", "site": ["P", "8b", 0.0087, 0.0178, 0.374]}, "method": {"name": "HSE06 supercell at one k-point, with the atoms held where r²SCAN left them after a search in PBEsol, and corrected for its size", "program": "VASP 6.6.1, with our DFT code for the band gap and the permittivities, and pydefect 0.10.1 for the correction", "known_error": "This sort of defect wasn't checked systematically, but donors' levels deeper than 0.1 eV were 0.3 eV from measured ones on average, and anion vacancies' 0.5 eV."}, "notes": ["The remaining notes are on the crystal's structure and ground state.", "The gap in r²SCAN is typically 20 to 30% too narrow, by our tests."], "values": {"host_band_gap_eV": 2.15, "stable_charges": [1, 0, -1], "transition_levels": [{"charges": "+1/0", "above_valence_band_eV": 0.92, "below_conduction_band_eV": 1.22}, {"charges": "0/-1", "above_valence_band_eV": 1.27, "below_conduction_band_eV": 0.88}]}, "structure": {"cell": {"a": 5.059, "c": 18.432}, "sites": [["Zn", "8b", 0.1374, 0.3457, 0.1991], ["P", "8b", 0.0087, 0.0178, 0.374], ["P", "8b", 0.1808, 0.6967, 0.441]], "relaxed_in": "r²SCAN", "starting_structure": "a measured one from the Crystallography Open Database"}, "ground_state": {"method": "r²SCAN", "program": "our DFT code", "energy_above_hull_meV_per_atom": 0, "magnetic_order": "none"}, "notes_on_the_results": {"notes": ["Charges from +3 to −1 were calculated, in a supercell of 96 atoms whose images lie 10.1 Å apart. There, at one mean-value k-point, away from Γ, VASP relaxed 15 defect structures with PBEsol, and then, with r²SCAN, the best at each charge that the defect held. A relaxation stops, often at its first step in the second functional, once it is predicted to gain under 4 meV more in the first or 8 meV in the second, and that gain is counted. One that runs out of steps may have up to 50 meV left. The size correction (after Kumagai and Oba) uses a static permittivity of 9.5 to 10.2 by axis. Of two sites it is on the one that is lowest at a charge of +1, by 0.15 eV in PBEsol. Its other charges were started only there, and on another site its levels may differ.", "VASP then ran HSE06 on three of the defect's structures and on the perfect cell, with the atoms held. Those are the states that were stable in r²SCAN or might become so, and the hybrid hasn't tested any other charge. The valence-band top is the perfect cell's highest level, moved by r²SCAN's step from its k-point to the true top, and the gap of 2.1 eV is HSE06's by our DFT code.", "As the Fermi level rises through the gap, the defect's charge goes from +1 to 0, then −1. (+1/0) lies 0.92 eV above the valence-band top and 1.22 eV below the conduction-band bottom. (0/−1) lies 1.27 eV above the valence-band top and 0.88 eV below the conduction-band bottom.", "Counting from the valence-band top, the study from r²SCAN's energies, in the same gap, has (+1/0) at 0.76 eV; (0/−1) at 1.37 eV.", "At a charge of +1, its 2 nearest P (at first 2.17 to 2.22 Å away) move about 0.45 Å inwards, and its 2 nearest Zn (at first 2.38 Å away) move about 0.45 Å outwards. At a charge of 0, with one unpaired electron and 50% of the atoms' spin on one P, its 2 nearest P (at first 2.17 to 2.22 Å away) move by up to 0.3 Å inwards, and its 2 nearest Zn (at first 2.38 Å away) move about 0.3 Å outwards. At a charge of −1, its 2 nearest P (at first 2.17 to 2.22 Å away) move about 0.2 Å inwards, and its 2 nearest Zn (at first 2.38 Å away) move by up to 0.3 Å outwards and 0.5 Å inwards."]}, "run_times": {"this_property": ["Our DFT code, r²SCAN single point (24 atoms, 32 k-points): 16 s on 4 vCPUs (AMD EPYC).", "Our DFT code, HSE06 single point with band energies (24 atoms, 36 k-points, bands at 1 k-point): 2.8 min on 16 vCPUs (AMD EPYC).", "Our DFT code, r²SCAN single point with band energies (24 atoms, 36 k-points, bands at 4 k-points): 17 s on 4 vCPUs (AMD EPYC).", "Our DFT code, r²SCAN DFPT Γ-point phonons, permittivity and Born charges with their ground state (24 atoms, 32 k-points, further k-points of its own for the field's response): 2.4 min on 16 vCPUs (AMD EPYC).", "pydefect, finite-size charge corrections, 16 runs: 2 to 3 s each on 4 vCPUs, summing to 36 s.", "Its runs, timed or not, include those on the perfect crystal, and the semilocal search for the defect's structures."]}}